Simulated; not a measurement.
{"formula": "MnRh4Zn2Sn", "space_group": "P4/mmm", "property": "magnetocrystalline anisotropy and orbital moments", "method": {"name": "r²SCAN with spin–orbit coupling, in the projected form, by second variation, summed by tetrahedra", "program": "dft", "known_error": "On 20 ferromagnetic metals in our tests, given their measured structures and orders, it had the measured easy direction for 16 and the anisotropy constant within a factor of two for 10, but another order can reverse its sign. r²SCAN has no unique form for spins that can tilt. On 60 random magnets with small cells, in the DFT code but with smearing, older PAW data and coarser k-meshes, the spin–orbit part in its multicollinear form, which we trust less, differed from the projected form's by a median of 21%, and had the other sign for 6. In the projected form, second variation came within 10% of self-consistent runs for 56 of the 58 of those that had both."}, "notes": ["In the calculated order, spins are opposed in half of the Mn–Mn pairs at 4.32 Å and in 2/3 at 6.11 Å. The real crystal's pattern can be another.", "The anisotropy is for 0 K, and includes the dipolar energy. We haven't tested the orbital moments against measurements.", "The remaining notes are on the crystal's structure and ground state.", "r²SCAN can give a metal moments that are too large, or that the real one lacks, and can choose the wrong order."], "values": {"anisotropy_constant_MJ_per_m3": 0.19, "anisotropy_energy_meV_per_magnetic_atom": 0.13, "easy_axis": "b", "hard_axis": "a", "direction_is_clear_of_the_k_point_error": true, "orbital_moments_μB": {"spins along b": {"Mn": 0.023, "Rh": -0.005}, "spins along c": {"Mn": 0.024, "Rh": -0.005}}}, "structure": {"cell": {"a": 4.322, "c": 6.109}, "sites": [["Mn", "1a", 0, 0, 0], ["Rh", "4i", 0, 0.5, 0.2462], ["Zn", "1b", 0, 0, 0.5], ["Zn", "1c", 0.5, 0.5, 0], ["Sn", "1d", 0.5, 0.5, 0.5]], "relaxed_in": "r²SCAN", "starting_structure": "a calculated one from the Open Quantum Materials Database"}, "ground_state": {"method": "r²SCAN", "program": "dft", "energy_above_hull_meV_per_atom": 9, "magnetic_order": "antiferromagnetic"}, "notes_on_the_results": {"notes": ["Spin–orbit coupling is added to the collinear state by second variation. In r²SCAN the spin moments within atomic spheres are Mn ±3.95; Rh ±0.10 and 0.00 μB.", "The easiest direction is b. Spins along c cost 0.133 meV per magnetic atom more, and along a, the hardest, 0.688. The barrier between the first two is K = 0.187 MJ/m³, to within about 0.041 from the k-points and how they are summed. The order has less symmetry than the crystal, and this is for the domain whose spins are reversed by the shortest step along b and kept by that along a.", "In meV per magnetic atom, the energy along c less that along b is made of +0.196 from spin–orbit coupling in second variation with smearing, −0.007 from removing the smearing and −0.056 from the dipolar fields between the atoms (without a sample's shape). Half the change in each element's spin–orbit energy is Mn −0.056, Rh +0.238, Zn −0.001, Sn −0.012. That splits what two elements cause together equally between them, and would add up to the first part if second order were exact.", "Orbital moments are means over a site's atoms, projected on orthogonalised (Löwdin) atomic orbitals, in second variation, and positive where parallel to the atom's spin.", "The dipolar part is summed over the spin density of the run without spin–orbit coupling. It leaves out each atom's field on itself, taking an atom to be all the points that lie nearest to it.", "In its projected form, r²SCAN sees the spin density only along the direction that is being tested, so a tilt of the spins away from that direction has no exchange field.", "The finest k-mesh has 1,728 points. The directions' energies are summed on it by tetrahedra, which have no smearing but converge more slowly with the k-mesh. The density, the spin and orbital moments and the elements' shares have a Gaussian smearing of 0.1 eV. The PAW data and the cutoff, of 528 eV, are the defaults of the DFT code."]}, "run_times": {"this_property": ["r²SCAN single point (16 atoms, 216 k-points, spin-polarised): 45 s on 8 vCPUs (Intel Xeon).", "NumPy and SciPy, dipolar sum over the spin density: 9 s on 8 vCPUs (Intel Xeon).", "r²SCAN single point with force-theorem magnetic anisotropy, continued from the converged state (16 atoms, 216 k-points, 1,728-point k-mesh for the non-self-consistent bands, spin-polarised): 9.4 min on 8 vCPUs (Intel Xeon).", "Together these used 83 vCPU-minutes."]}}